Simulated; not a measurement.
{"material": "amorphous P₁₅Ge₅Te₄₅S₃₅", "nominal_atomic_percent": {"Ge": 5.0, "P": 15.0, "S": 35.0, "Te": 45.0}, "how_its_cells_were_made": "A learned potential (a NEP) cooled 6 melts of about 100 atoms (starting temperature 1200 K) at 0.7 K/ps, under 0.3 GPa, and another, PET-MAD, annealed them. VASP, in r²SCAN+rVV10 without spin, then relaxed each glass's atoms and volume at 0 K. The melts were cooled under a load, which was chosen to bring six trial glasses near their measured densities. So fast a quench leaves more disorder than a real glass has, and the composition may really crystallise or unmix.", "caution": "Some of these results are doubtful; see the notes after them.", "cell": "Number 1 of 6. One cell's values scatter about the glass's.", "atoms_in_the_cell": {"Ge": 5, "P": 14, "S": 34, "Te": 44}, "structure": {"method": "A learned potential's quench, last relaxed in r²SCAN+rVV10 by our DFT code.", "cubic_cell_side_angstrom": 14.512, "positions_angstrom": {"Ge": [[2.0, 8.74, 7.44], [5.31, 8.1, 6.58], [6.34, 5.04, 7.57], [3.06, 5.45, 6.95], [6.14, 6.4, 1.08]], "P": [[8.0, 2.96, 6.22], [7.37, 2.94, 12.5], [5.91, 0.0, 9.29], [14.5, 4.31, 2.91], [7.07, 7.74, 3.97], [0.47, 11.2, 5.81], [1.91, 5.01, 1.98], [5.47, 1.62, 7.77], [1.19, 5.34, 12.51], [13.69, 10.43, 7.43], [5.23, 8.46, 13.35], [6.36, 3.2, 1.51], [8.45, 3.96, 1.14], [13.5, 6.0, 0.36]], "S": [[6.34, 9.45, 5.1], [4.41, 5.13, 8.71], [6.26, 4.05, 5.59], [1.1, 4.1, 10.78], [0.18, 2.36, 3.47], [4.05, 6.73, 5.37], [13.25, 4.09, 1.17], [7.08, 7.13, 7.51], [13.9, 5.61, 4.23], [9.08, 2.82, 14.05], [5.42, 4.82, 2.45], [5.78, 8.35, 11.41], [1.35, 6.64, 7.78], [0.93, 6.65, 1.04], [5.65, 2.89, 14.13], [8.26, 5.94, 0.46], [2.18, 3.58, 0.49], [4.77, 6.44, 13.84], [0.63, 9.81, 8.87], [9.51, 3.73, 2.77], [12.05, 7.22, 0.81], [2.08, 12.27, 6.77], [8.08, 3.8, 8.22], [6.09, 8.34, 2.14], [2.39, 3.73, 5.78], [3.98, 0.62, 6.65], [7.38, 4.67, 11.6], [9.08, 8.17, 3.53], [7.13, 0.99, 6.61], [4.11, 9.18, 8.11], [4.98, 0.18, 11.06], [13.59, 5.75, 12.77], [1.52, 9.41, 5.34], [6.4, 1.78, 2.84]], "Te": [[1.86, 13.18, 3.21], [9.28, 7.52, 10.25], [10.73, 8.75, 12.28], [13.72, 3.91, 7.56], [10.33, 11.98, 6.8], [6.74, 10.83, 11.71], [11.93, 3.39, 5.56], [2.07, 0.56, 12.22], [10.11, 6.27, 4.78], [2.04, 7.35, 11.25], [11.0, 2.8, 10.62], [11.44, 1.27, 2.08], [5.73, 13.2, 2.41], [10.35, 14.0, 4.9], [12.41, 12.06, 3.39], [2.56, 11.27, 11.84], [10.37, 12.97, 13.06], [14.3, 10.35, 1.83], [7.1, 11.59, 0.68], [13.21, 13.85, 1.29], [1.89, 1.71, 7.29], [2.26, 1.54, 2.0], [1.35, 13.46, 8.77], [3.99, 11.51, 3.81], [8.36, 0.2, 9.73], [3.18, 2.87, 11.03], [9.68, 11.68, 2.25], [10.21, 8.97, 8.08], [9.25, 14.3, 1.24], [11.85, 7.66, 6.32], [12.95, 0.96, 10.79], [12.07, 5.08, 9.35], [14.22, 1.51, 13.25], [5.25, 12.4, 8.06], [10.91, 1.24, 7.02], [7.78, 13.67, 12.31], [14.07, 11.45, 11.8], [13.42, 9.59, 13.8], [2.0, 12.32, 0.55], [7.34, 10.96, 9.05], [2.61, 9.0, 13.4], [12.92, 12.8, 7.96], [10.97, 11.18, 10.96], [4.03, 14.3, 0.18]]}}, "density": {"method": "The volume that VASP's r²SCAN+rVV10 gave after the learned potential's quench.", "known_error": "It was about 4% under the measured density in 32 chalcogenide glasses and films.", "g_per_cm3": 4.08}, "thermal_conductivity": {"method": "Calculated by the harmonic theory of Allen and Feldman, in r²SCAN+rVV10 without spin, by our plane-wave PAW DFT code. That relaxed the cell's atoms again at its volume, to 0.003 eV/Å, and found its force constants by perturbation theory, at 300 eV and Γ. They were interpolated to 4×4×4 wavevectors, with the long-ranged forces of the Born charges. A mode's diffusivity sums its couplings to the others by the heat flux, and we gave that sum's delta function a Gaussian's standard deviation of 0.46 meV, which is four spacings of the lower half of the modes. The modes have Bose–Einstein statistics, and the structure is frozen at every temperature. Anharmonicity, the long free paths of sound waves, any electrons' heat and a film's interfaces are left out.", "known_error": "It usually reads low, and it failed its check on changes. For about 35 chalcogenide glasses and films at room temperature, it gave a median of about 0.75 of the measured value, and 0.6 to 1.15 for eight in ten. Most bulk selenides read about 0.7, as did Ge₂Sb₂Te₅, the best-measured film, while one laboratory's films and two Te-rich glasses mostly read high. It followed the changes among bulk Ge–Ga–Se glasses, but among like tellurides it did worse than assuming none. Other temperatures are unchecked, and many such glasses soften or crystallise below 600 K.", "at_300_k_w_per_m_k": 0.124, "along_x_y_and_z_at_300_k_w_per_m_k": [0.116, 0.15, 0.107], "by_temperature_w_per_m_k": {"100 K": 0.115, "150 K": 0.12, "200 K": 0.122, "250 K": 0.123, "300 K": 0.124, "400 K": 0.125, "500 K": 0.125, "600 K": 0.126}}, "dielectric_response": {"method": "Perturbation theory in r²SCAN+rVV10 by our DFT code, on one shifted k-point, with the ions' part from the harmonic modes at Γ. One soft mode can dominate that part in a cell.", "known_error": "These weren't checked against measurements, and defect levels in a quenched cell's gap can inflate them. In 99 chalcogenide cells the electronic constant was a median 6% above that of a method in VASP, and the static one 9%. In this cell, the program warned that the k-points may be too few for this response.", "electronic_dielectric_constant": 9.77, "static_dielectric_constant": 18.9, "mean_born_charges_e": {"Ge": 3.0, "P": 1.68, "S": -1.51, "Te": 0.3}}, "notes_on_the_results": {"caution": ["Some or all of this glass's cells have partly unmixed, into domains about as wide as a cell. So the values can depend on the cell's size, and needn't be a uniform glass's. "]}, "run_times": ["r²SCAN+rVV10 relaxation, perturbation theory with a field and Allen–Feldman sums in our DFT code (97 atoms): 541 s on 16 vCPUs (AMD EPYC)."]}